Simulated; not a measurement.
{"formula": "Sr4Pd3Pt", "space_group": "Pmm2", "property": "Bader charges", "method": {"name": "r²SCAN, with Bader's analysis of the density", "program": "our DFT code", "known_error": "In our tests on over 100 crystals, our DFT code's and VASP's mean charges of an element differed by 0.01 e in the median, and by about 0.3 e at most, in perchlorates, where our DFT code's match a calculation with all the electrons."}, "notes": ["Sites are numbered by element in the order of the structure's list, and are given only where an element's atoms differ by 0.05 e or more.", "A Bader charge is not an oxidation state: in a salt it's usually smaller, and in an alloy it also counts how the atoms share the space.", "Our own script averages the atoms' charges, and gives any maximum of the density on a bond between two like atoms of a non-metal or metalloid to those atoms.", "Electrons between the atoms, as in an electride, count as an atom's unless the density has a maximum there.", "The values leave out spin–orbit coupling."], "values": {"mean_charges_e": {"Sr": 1.31, "Pd": -1.24, "Pt": -1.51}, "charges_of_unlike_sites_e": {"Pd1": -1.27, "Pd2": -1.27, "Pd3": -1.19}, "mean_basin_volumes_Å3": {"Sr": 20.5, "Pd": 32.8, "Pt": 34.8}}, "structure": {"cell": {"a": 4.233, "b": 4.521, "c": 11.246}, "sites": [["Sr", "1a", 0, 0, 0], ["Sr", "1b", 0, 0.5, 0.2748], ["Sr", "1c", 0.5, 0, 0.4998], ["Sr", "1d", 0.5, 0.5, 0.7825], ["Pd", "1a", 0, 0, 0.7099], ["Pd", "1b", 0, 0.5, 0.5694], ["Pd", "1c", 0.5, 0, 0.2105], ["Pt", "1d", 0.5, 0.5, 0.0661]], "relaxed_in": "r²SCAN", "starting_structure": "a calculated one from the Alexandria database"}, "ground_state": {"method": "r²SCAN", "program": "our DFT code", "energy_above_hull_meV_per_atom": 5, "magnetic_order": "none"}, "run_times": {"this_property": ["Our DFT code, r²SCAN single point with Bader charges (8 atoms, 432 k-points): 44 s on 4 vCPUs (AMD EPYC)."]}}